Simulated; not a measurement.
{"property": "binding of a point defect to a dislocation", "host": "GaP", "host_structure": "zinc-blende", "dislocation": "90° Shockley partial", "burgers_vector": "1/6⟨112⟩, 2.23 Å long", "line": "⟨110⟩", "glide_plane": "{111}", "core": "Ga core", "form": "glide set, with the double-period reconstruction", "defect": "P in place of Ga", "series": ["Substitutes for Ga, and its vacancy, at the 90° Shockley partial (Ga core; double period) in GaP, by defect", "P in place of Ga at the dislocations of GaP, by dislocation"], "definition": "The defect's energy in the perfect crystal less that at its best place found at the core, each over the same cell without it, so that a positive value means attraction. The defect is defined by the atoms added and removed, and may take any shape. The main value has the Fermi level at the middle of each method's own gap, and on each side the charge that HSE06 makes stable there, among those found. The cores' own bands keep their filling.", "cell": "A periodic cell of 576 atoms, 15.4 Å long along the line, has two straight dislocations of opposite sign, joined by a ribbon of intrinsic stacking fault. Each lies 19 Å from the nearest other, and the cell was strained to cancel its mean stress, except along the line. The two cores are chemically unlike, and can carry opposite charges, which shifts each one's electrostatic potential. One dislocation takes the defect.", "method": "Plane-wave PAW DFT in our DFT code, at 0 K, with no vibrations or spin–orbit coupling. Every run has a cutoff of 330 eV (the middle of its fade, and below the program's default for many elements) and Gaussian smearing of 0.01 eV. r²SCAN relaxed the structures, at its own lattice. The values in HSE06 and a dielectric-dependent r²SCAN hybrid (10.7% exact exchange, which is 1/ε∞ in r²SCAN) are single points on those. Each supercell's energy follows our DFT code's search for lower electronic states, magnetic ones included. The reference is a perfect supercell of 576 atoms with the same length along the line. Forces are under 0.02 eV/Å, at the k-point (¼, ¼, ¼). Charged cells have Kumagai and Oba's correction, with r²SCAN's static permittivity (a mean of 11.4), and the two cells are aligned by the potential at the atoms farthest from the cores. A charge counts only where our own test finds its carriers bound to the defect, and not spread through the cell or along a core. A carrier that only a hybrid's own relaxation would trap is missed.", "search": "At the core the learned potential PET-MAD made 64 relaxations, from unlike sites and from random leaps. At each charge of the main search another learned potential relaxed 44 starts. DFT relaxed 26 structures: the lowest of those and some sites picked for their strain or bonding, and at other charges its own lowest and some with a bond opened. The perfect crystal was searched likewise, with 18 in DFT.", "known_errors": "This kind of calculation missed its small check against measurements. In Si, r²SCAN binds neutral O 44% and neutral B 90% more strongly than measured, and neutral Au 53% more weakly, though measurements average over sites. A weaker check of sites, mostly against images of nitride alloys, passed with 9 of 10: in eight cases in GaN, AlN and diamond (four from one experiment) r²SCAN puts the solute on the observed side of the core, as its size alone would, and in GaN it picks the dislocation that gathers more Al, but not the one that gathers more Mg. Binding energies in other hosts, and the charge levels, are unchecked. In 15 repeats, a cell with 1.8 times the atoms changed r²SCAN's binding by 0.025 eV (3%) on average, and by up to 0.08 eV (20%) for a charged dopant in GaAs. In 5, a longer line changed it by 0.016 eV (1%) on average. In 29 random cases, two searches from different seeds, one twice as wide and neither with exchanges of atoms, gave main values within 0.05 eV in 25. For a vacancy and an interstitial in SiC they differed by 0.6 and 0.7 eV (19 and 66%). In 6 cases the energy at some charge differed by over 0.1 eV, so the other charges and the levels are less sure. On 67 bindings in 14 semiconductors, r²SCAN in VASP differed by 0.024 eV (2%) on average, and at most by 0.18 eV (43%), for Cu in InP. That leaves out five in which VASP ended in another spin state, and those in which it gave no value. In 58 tests of r²SCAN, PBEsol and RPBE on small cells, these settings gave forces within 0.5% of those at 600 eV with the default cores.", "doubts": ["A charged defect's binding here includes the electrostatic potential of a charged line, which depends on the distance to the other core, and in a real crystal on its screening."], "charge": {"at_the_core": 2, "in_the_perfect_crystal": 1}, "binding_energy_eV": {"r²SCAN": 1.87, "HSE06": 2.06, "dielectric-dependent r²SCAN hybrid": 1.98}, "by_charge": {"+3": {"r²SCAN at the core": "3 P + 1 Ga at 2.23–2.60 Å, 1.0 μB, but not stable while the clean core is neutral, so the core itself may hold these carriers", "r²SCAN in the perfect crystal": "not calculated"}, "+2": {"r²SCAN at the core": "3 P + 1 Ga at 2.23–2.61 Å, 0.0 μB", "r²SCAN in the perfect crystal": "4 P at 2.25 Å, 0.0 μB", "binding_eV": {"r²SCAN": 2.03, "HSE06": 2.08}}, "+1": {"r²SCAN at the core": "3 P + 1 Ga at 2.20–2.69 Å, 1.0 μB", "r²SCAN in the perfect crystal": "4 P at 2.26–2.59 Å, 1.0 μB", "binding_eV": {"r²SCAN": 1.89, "HSE06": 1.94}}, "0": {"r²SCAN at the core": "2 P + 1 Ga at 2.20–2.38 Å, 0.0 μB", "r²SCAN in the perfect crystal": "3 P at 2.22–2.23 Å, 0.0 μB", "binding_eV": {"r²SCAN": 1.8, "HSE06": 1.8}}, "−1": {"r²SCAN at the core": "not calculated", "r²SCAN in the perfect crystal": "3 P at 2.30–2.31 Å, 1.0 μB"}, "−2": {"r²SCAN at the core": "changes the other dislocation's bonds, probably by passing carriers to it", "r²SCAN in the perfect crystal": "3 P at 2.33–2.39 Å, 0.0 μB, and metastable, as freeing carriers to a band gains 0.18 eV"}}, "charge_levels": {"about": "Transitions between the charges that count, in eV above the perfect crystal's valence edge, so with no shallow, hydrogen-like ones. HSE06 has only the charges that r²SCAN makes stable, or nearly so, in or near its gap, at the core or in the crystal. The core's are given only within the window in which the clean core stays neutral, as judged by the clean array's bands and by opening a bond to trap two carriers.", "r²SCAN": {"crystal's_gap": 1.85, "in_the_perfect_crystal": {"+2/+1": 0.76, "+1/0": 1.01, "0/−1": 1.64}, "window": [0.45, 1.27], "at_the_core": {"+2/+1": 0.9, "+1/0": 1.1}, "binding_eV_with_the_Fermi_level_at_the_window's_ends": [2.03, 1.8]}, "HSE06": {"crystal's_gap": 2.23, "in_the_perfect_crystal": {"+2/+1": 1.1, "+1/0": 1.22, "0/−1": 2.04}, "window": [0.75, 1.72], "at_the_core": {"+2/+1": 1.24, "+1/0": 1.36}, "binding_eV_with_the_Fermi_level_at_the_window's_ends": [2.08, 1.8]}}, "by_place": {"about": "r²SCAN's binding at each unlike place that it relaxed, with the charge 0 there and in the perfect crystal. It leaves out 5 where the defect didn't hold that charge or the other dislocation changed, which may be lower.", "columns": ["x from the core's middle (Å)", "y", "the clean site's volume (% over the crystal's)", "nearest atoms", "binding (eV)"], "rows": [[-2.7, 0.8, 4.7, "2 P + 1 Ga at 2.20–2.38 Å", 1.8], [2.5, 0.8, 5.8, "2 P + 1 Ga at 2.20–2.38 Å", 1.71], [-0.4, -2.3, 7.1, "3 P at 2.24–2.39 Å", 0.67], [8.9, -8.8, 0.0, "4 P at 2.30–2.71 Å", "between the dislocations"]]}, "structures_in_r²SCAN": {"about": "Of the main states. Atoms are given in Å from the guest, with z along the line, and at the core y normal to {111}. The crystal's nearest neighbours are 2.36 Å apart. A Löwdin charge depends on its basis, and suits only a comparison of the two places.", "clean_core": {"period_ang": 7.71, "in_7.71_ang_of_line": {"rings_of_3_4_5_or_7_atoms": {"5": 4, "7": 8}, "atoms_without_their_four_usual_neighbours": {"Ga bonded to 1 Ga and 3 P": 4}}, "shortest_and_longest_bonds_ang": {"Ga–P": [2.31, 2.51], "Ga–Ga": [2.46, 2.46]}, "least_and_greatest_bond_angle_deg": [93, 137]}, "at_the_core": {"ang_from_the_core's_middle": 1.1, "side": "the extra half-plane's (compressed)", "clean_site's_Voronoi_volume_percent_over_the_crystal's": 1.6, "clean_site's_neighbours": {"Ga": 1, "P": 3}, "electron's_potential_energy_at_the_clean_site_over_the_far_atoms'_eV": 0.81, "nearest_atoms": "3 P + 1 Ga at 2.23–2.61 Å", "ang_off_its_site": 0.1, "host_atoms_that_moved_over_0.3_bonds": 0, "Lowdin_charge_e": 0.29, "moment_added_to_the_cell_muB": 0.0, "charge_correction_eV": 0.26, "atoms": ["P 0.00 0.00 0.00", "P 1.27 -0.92 -1.58", "P 0.56 2.12 0.41", "P -0.16 -0.97 2.04", "Ga -2.35 -0.02 -1.14", "Ga -0.46 3.02 -1.52", "Ga -2.38 -0.20 2.51", "P -3.44 -1.05 0.62", "Ga 0.74 -3.30 -1.43", "P -2.65 2.27 -1.39", "Ga 3.58 -0.22 -1.30", "Ga -0.47 2.96 2.42", "Ga 1.26 -0.05 3.74", "Ga 2.83 2.90 0.53", "Ga 0.49 -3.36 2.34", "Ga 1.19 -0.01 -3.96", "P 0.61 2.22 -3.44", "P -2.64 2.16 2.46"]}, "in_the_perfect_crystal": {"nearest_atoms": "4 P at 2.26–2.59 Å", "ang_off_its_site": 0.07, "host_atoms_that_moved_over_0.3_bonds": 0, "Lowdin_charge_e": 0.29, "moment_added_to_the_cell_muB": 1.0, "guest's_Hirshfeld_moment_muB": 0.18, "charge_correction_eV": 0.06, "atoms": ["P 0.00 0.00 0.00", "P 1.07 -0.75 -1.85", "P -2.13 -0.75 -0.02", "P 0.00 2.26 -0.01", "P 1.23 -0.87 2.11", "Ga -3.26 0.00 1.99", "Ga -1.09 3.08 1.99", "Ga -2.14 -3.18 0.05", "Ga 2.28 3.08 0.05", "Ga 3.37 0.00 -1.82", "Ga 1.13 -3.18 -1.82", "Ga -0.01 0.01 -3.84", "Ga -1.11 3.13 -1.94", "Ga -3.32 0.01 -1.94", "Ga 0.05 -0.04 3.96", "Ga 3.42 -0.04 2.02", "Ga 1.17 -3.21 2.02"]}}, "run_times": ["r²SCAN relaxation of the host alone in the dipole's cell, with a search for lower electronic states, in our DFT code (576 atoms): 44 s on one H200.", "a search of a defect's sites and shapes, with the learned potential PET-MAD, 2 runs (576 atoms): 167 to 299 s each on 16 vCPUs (AMD EPYC 9755, Intel Xeon).", "r²SCAN relaxation of the defect in the dipole's cell, with a search for lower electronic states, in our DFT code, 26 runs (576 atoms): 45 to 224 s each on one H100.", "relaxations with a learned potential, and not DFT, 10 runs (576 atoms): 5 to 11 s each on one shared H100.", "HSE06 single point of the defect in the dipole's cell, with a search for lower electronic states, in our DFT code, 4 runs (576 atoms): 87 to 103 s each on one H100.", "HSE06 single point of the host alone in the dipole's cell, with a search for lower electronic states, in our DFT code (576 atoms): 79 s on one H200.", "r²SCAN relaxation of carriers that the clean core traps, in the dipole's cell, with a search for lower electronic states, in our DFT code, 2 runs (576 atoms): 54 to 75 s each on one H200.", "HSE06 single point of carriers that the clean core traps, in the dipole's cell, with a search for lower electronic states, in our DFT code (576 atoms): 81 s on one H200.", "dielectric-dependent r²SCAN hybrid single point of the defect in the dipole's cell, with a search for lower electronic states, in our DFT code (576 atoms): 115 s on one H100.", "dielectric-dependent r²SCAN hybrid single point of the host alone in the dipole's cell, with a search for lower electronic states, in our DFT code (576 atoms): 105 s on one H200.", "r²SCAN relaxation of the host alone in the perfect supercell, with a search for lower electronic states, in our DFT code (576 atoms): 35 s on one H200.", "r²SCAN relaxation of the defect in the perfect supercell, with a search for lower electronic states, in our DFT code, 18 runs (576 atoms): 42 to 140 s each on one H100.", "HSE06 single point of the defect in the perfect supercell, with a search for lower electronic states, in our DFT code, 5 runs (576 atoms): 88 to 107 s each on one H100.", "HSE06 single point of the host alone in the perfect supercell, with a search for lower electronic states, in our DFT code (576 atoms): 79 s on one H200.", "dielectric-dependent r²SCAN hybrid single point of the defect in the perfect supercell, with a search for lower electronic states, in our DFT code (576 atoms): 139 s on one H100.", "dielectric-dependent r²SCAN hybrid single point of the host alone in the perfect supercell, with a search for lower electronic states, in our DFT code (576 atoms): 112 s on one H200."]}